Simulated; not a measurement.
{"formula": "LiBa2NpO6", "space_group": "C2/m", "property": "spin–orbit splittings at the band edges", "method": {"name": "r²SCAN with spin–orbit coupling", "program": "dft", "known_error": "In our tests on 11 semiconductors with no atom heavier than tellurium, r²SCAN's split-off energies were typically 5% under the measured ones (in Carrier and Wei, arXiv:cond-mat/0403409), while its gaps are usually too narrow, and its spin splittings have had only one test against measurement (Sakano et al., arXiv:1205.3005)."}, "notes": ["The bands, and so the gap, were made self-consistent with spin–orbit coupling, with no atom moved.", "The crystal has an inversion, which with time reversal keeps every level twofold, so no band's spins are split.", "Coordinates of k are in the reciprocal axes of the conventional cell.", "The remaining notes are on the crystal's structure and ground state.", "Where empty 5f levels set the gap, that in r²SCAN can be far narrower than a hybrid functional's, and we haven't tested it against measurement.", "With spin–orbit coupling a gap in r²SCAN is usually too narrow, so it needn't be nearer the real one than the gap without."], "values": {"r²SCAN_gap_without_the_coupling_eV": 1.2, "r²SCAN_gap_with_the_coupling_eV": 0.89, "valence_top_at": "zone-boundary point k = (0.5, 0.5, 0)", "conduction_bottom_at": "zone-boundary point k = (1, 0, 0)", "valence_spin_splitting_meV": 0, "valence_spin_splitting_coefficient_α_eV_Å": 0, "conduction_spin_splitting_meV": 0, "conduction_spin_splitting_coefficient_α_eV_Å": 0}, "structure": {"cell": {"a": 10.261, "b": 5.919, "c": 5.943, "beta": 125.39}, "sites": [["Li", "2a", 0, 0, 0], ["Ba", "4i", 0.2505, 0, 0.7507], ["Np", "2d", 0, 0.5, 0.5], ["O", "4i", 0.2604, 0, 0.2869], ["O", "8j", 0.0134, 0.2603, 0.7525]], "relaxed_in": "r²SCAN", "starting_structure": "a calculated one from the Alexandria database"}, "ground_state": {"method": "r²SCAN", "program": "dft", "energy_above_hull_meV_per_atom": 0, "magnetic_order": "none"}, "notes_on_the_results": {"notes": ["Without the coupling, neither edge is a threefold level that lies clear of the other bands, so no split-off energy is given."]}, "run_times": {"this_property": ["r²SCAN+SOC single point with band energies (10 atoms, 4×4×4 k-mesh, with a search for the band edges over many further k-points): 69 s on 16 vCPUs (AMD EPYC)."]}}